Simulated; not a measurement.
{"property": "core-level binding energies and their shifts (XPS)", "surface": "α-cristobalite SiO₂(101) with 4.9 single silanols per nm²", "species": "HfI4 (hafnium tetraiodide), adsorbed whole. Its Hf is bonded to 1 O of the surface. It accepts 2 hydrogen bonds.", "structure_from": "r²SCAN+rVV10 in our DFT code relaxed it, after a search with a learned potential. It's the lowest structure found in which the adsorbate stays whole, and its reactions, which may lead lower, weren't searched for. In that functional it lies at -1.05 eV from the clean slab and the free adsorbate.", "series": ["Core levels after adsorption of compounds of Hf on α-cristobalite SiO₂(101) with 4.9 single silanols per nm², changing the ligands", "Core levels after adsorption of the compounds MI4 on α-cristobalite SiO₂(101) with 4.9 single silanols per nm², changing the central atom M", "Core levels after adsorption of HfI4 on hydroxylated crystalline oxides, changing the oxide", "Core levels after adsorption of HfI4 on hydroxylated SiO₂, changing its form and face", "Core levels after adsorption of HfI4 on the metals, nitrides and oxides that meet in selective deposition, changing the surface"], "slab": "The slab was cut from the bulk crystal, with two sheets of tetrahedra. Its lowest layers are held at the bulk's places, and their cut bonds are capped with H. Its top was annealed with the learned potential PET-MAD-S 1.6, and r²SCAN+rVV10 then chose among several forms. Here its cell has 64 O, 32 Si, 16 H, Hf and 4 I in all, on 1.63 nm², which makes 0.61 of the added species per nm².", "definition": "A binding energy is the energy that takes one electron out of that atom's core shell, with the other electrons relaxed and the nuclei held, as in the main line of an X-ray photoelectron spectrum (XPS). It counts from the clean face's vacuum level, with the substrate's own lines held where they are on the clean face, as spectra are aligned in practice. A measured spectrum counts from the sample's Fermi level, and so lies several eV lower, so it's the distances between the lines here, the substrate's included, that compare with one. A shift is this line less the other, so that a positive one is a higher binding energy. Its initial-state part is the change in the depth of the shell's Kohn–Sham level without a hole, and its final-state part is the rest, which is negative where the hole is better screened. Satellites, multiplets and vibrations are left out.", "method": "Plane-wave PAW DFT in VASP 6.6.1, in r²SCAN, HSE06 and PBEsol, all on that one structure, with a cutoff of 450 eV, real-space projectors, Gaussian smearing of 0.05 eV, the Γ point, and the Coulomb kernel cut off across the vacuum. The PAW files are O, Si_GW, H, Hf_sv_GW and I. Each energy is the difference of two self-consistent total energies, with and without the hole (ΔSCF). The hole is spherical and has no spin, and the rest of the core is frozen. The runs have no spin. The electron leaves the slab. Our own classical correction turns the thin slab, with a hole in every cell, into a thick solid with one hole. It treats the hole as a charge in a layered dielectric (after Komsa and Pasquarello, Phys. Rev. Lett. 110, 095505, 2013), whose permittivity is the slab's own answer to a field in r²SCAN. With a hole the bands' fillings are held, with few or no empty bands, so VASP's warnings of too few bands and of their order are expected. The energy is minimised until a step gains under 3 meV, or for at most 16 steps (twice, if those still gain over 30), in PBEsol from the ground state's orbitals, and then in each other functional from the last one's. That aims at the state which grows out of the ground state, though where the hole pulls an empty level down, electrons can drift into it. Charges are Bader's, from critic2, and count the hole's own. They're only a rough guide to a shift, since a hole makes its atom's basin swell, and the border between two atoms of one element moves easily. So a species' gain of Bader electrons overstates what the hole draws from the slab, most of all where its atom is bonded to the surface. A bond here is a distance within about 0.4 Å of the sum of two covalent radii.", "scale": "The calculation gives only differences, so each functional is made to match one measured line of each element, which no shift depends on: Hf 4f7/2 at 14.2 eV from the Fermi level in hafnium (as given by the X-Ray Data Booklet), with HSE06 made to match r²SCAN on HfCl4 gas instead; I 3d5/2 at 627.56 eV in HI gas (as given by Beach, 1985); O 1s at 539.9 eV in H2O gas (as given by Ozaki et al., 2016); Si 2p3/2 at 107.1 eV in SiH4 gas (our estimate from the 107.3 eV that Ozaki et al., 2016 give for Si 2p, which we take for the doublet's centre). ", "known_errors": "Our lab check was on OH, water and small molecules on oxides, half of them on TiO₂. r²SCAN missed 14 measured shifts between two lines of one element in one sample by 0.30 eV on average, or 11% of their mean size (HSE06 by 0.31 eV and PBEsol by 0.29 eV), and by 1.1 at most, and had the right sign in 14 of the 14 of 0.2 eV or more. It missed 4 distances between lines of unlike elements by 0.34 eV on average, or 0.16% (HSE06 by 0.26 eV and PBEsol by 0.53 eV), and by 0.5 at most. That met our own marks. It had no case like this one, with such a species on this sort of substrate, so these values' errors may be larger. A transition metal's own line in a compound is less sure: r²SCAN missed 6 measured shifts of Ti, Cr, Fe and Co between gases by 0.45 eV on average, or 18% (HSE06 by 0.30 eV). The scale of Hf is set in a metallic crystal, and carries over to other materials less well. On such scales r²SCAN's binding energies of gases were off from measurements by -0.1 to +0.1 eV for Sn, -1.2 to -0.3 eV for Ti, -1.1 to -0.3 eV for Cr, +0.3 to +0.4 eV for Fe and +0.2 to +0.9 eV for Co (at most 0.3%), and no other element was tested. A distance between such a line and another element's has that error too, and shifts between like compounds should be surer. On the molecules by which we chose the PAW files, r²SCAN's shifts differed on average from those of all-electron PySCF, whose whole core relaxes, by 0.04 eV for Hf (2%; 3 molecules; 0.25 eV in the final-state part alone), 0.05 eV for I (1%; 3 molecules; 0.32 eV in the final-state part alone), 0.03 eV for O (2%; 8 molecules; 0.05 eV in the final-state part alone) and 0.18 eV for Si (7%; 6 molecules; 0.11 eV in the final-state part alone). In tests on a few insulators and semiconductors, a line moved by 0.03 eV on average and 0.16 at most with the holes twice as far apart, at the same coverage (21 holes, in PBEsol); by 0.03 eV on average and 0.10 at most with a thicker slab (9 holes, in PBEsol); by 0.01 eV on average and 0.08 at most with a finer k-mesh (15 holes, in PBEsol); by 0.03 eV on average and 0.13 at most with a cutoff of 600 eV and exact projectors (9 holes, in r²SCAN). Between our thin slabs of one compound, the distance of the substrate's own lines from each other varies by up to about 0.4 eV (0.7 in SrTiO₃). No shift of a surface species from a free molecule was checked against measurements, and such a one also has the error of the face's vacuum level. The lines are for this coverage, and include the field of the species in the other cells. In three PBEsol tests outside metals, a quarter of the coverage moved a line by 0.14 to 0.37 eV, or 14 to 27% of the species' change to the vacuum level. A line also depends on its structure: bonds 0.02 Å shorter moved one molecule's Hf 4f by 0.22 eV.", "substrate": {"about": "Its own lines are of a hole on one atom near the clean slab's middle, which is only 4 Å under its outermost atoms, moved by their initial-state shifts to the mean of that element's atoms there.", "binding_energy_eV": {"Si 2p3/2": {"r²SCAN": 108.64, "HSE06": 108.69, "PBEsol": 108.4}, "O 1s": {"r²SCAN": 537.97, "HSE06": 537.95, "PBEsol": 537.94}}, "electronic_permittivity_in_the_slab's_middle_in_r²SCAN": 2.2, "change_of_the_vacuum_level_from_the_clean_face's_in_r²SCAN_eV": 0.36}, "lines": [{"line": "Hf 4f7/2", "atom": "Hf1", "which_is": "Hf in HfI4, bonded to 4 I, and to O of the surface", "atoms_like_it_with_itself": 1, "bond_lengths_ang": {"I": [2.68, 2.69, 2.72, 2.78], "surface O": [2.28]}, "height_over_the_clean_face's_outermost_heavy_atom_ang": 2.2, "binding_energy_eV": {"r²SCAN": 22.72, "HSE06": 22.78, "PBEsol": 22.35}, "shifts": [{"from": "free HfI4's Hf bonded to 4 I", "eV": {"r²SCAN": -0.57, "HSE06": -0.56, "PBEsol": -0.6}, "initial-state_part_in_r²SCAN_eV": -0.01, "final-state_part_in_r²SCAN_eV": -0.56}], "in_r²SCAN": {"bader_charge_without_and_with_the_hole_e": [2.06, 1.83], "species'_gain_of_bader_electrons_with_the_hole": 0.11, "correction_for_the_hole's_images_already_included_eV": 2.31}}, {"line": "I 3d5/2", "atom": "I2", "which_is": "I in HfI4, bonded to Hf", "atoms_like_it_with_itself": 4, "bond_lengths_ang": {"Hf": [2.68]}, "height_over_the_clean_face's_outermost_heavy_atom_ang": 1.9, "binding_energy_eV": {"r²SCAN": 625.23, "HSE06": 625.26, "PBEsol": 625.25}, "shifts": [{"from": "free HfI4's I bonded to Hf", "eV": {"r²SCAN": -1.06, "HSE06": -1.08, "PBEsol": -1.07}, "initial-state_part_in_r²SCAN_eV": -0.45, "final-state_part_in_r²SCAN_eV": -0.61}], "in_r²SCAN": {"bader_charge_without_and_with_the_hole_e": [-0.46, 0.16], "species'_gain_of_bader_electrons_with_the_hole": 0.07, "range_of_the_like_atoms'_initial-state_shifts_from_this_one_eV": [-0.21, 0.22], "correction_for_the_hole's_images_already_included_eV": 2.28}}, {"line": "O 1s", "atom": "O3", "which_is": "surface O bonded to H and Si, and to Hf of the species", "atoms_like_it_with_itself": 1, "bond_lengths_ang": {"H": [0.98], "Si": [1.68], "species Hf": [2.28]}, "hydrogen_bonds": ["donated to O, 2.10 Å from the H"], "height_over_the_clean_face's_outermost_heavy_atom_ang": 0.0, "binding_energy_eV": {"r²SCAN": 539.12, "HSE06": 539.14, "PBEsol": 539.0}, "shifts": [{"from": "the substrate's own line", "eV": {"r²SCAN": 1.15, "HSE06": 1.19, "PBEsol": 1.06}, "initial-state_part_in_r²SCAN_eV": 1.4, "final-state_part_in_r²SCAN_eV": -0.25}], "in_r²SCAN": {"bader_charge_without_and_with_the_hole_e": [-1.5, -0.93], "correction_for_the_hole's_images_already_included_eV": 2.17}}], "agreement_of_the_functionals": {"shifts_whose_sign_they_agree_on": 3, "shifts_whose_sign_they_disagree_on": 0, "their_mean_span": "0.06 eV, or 7% of the shifts' mean size"}, "clean_face's_top_atoms'_binding_energies_in_r²SCAN_eV": ["O bonded to H and Si, 0.3 Å deep: 538.52", "O bonded to 2 Si, 1.3 Å deep: 538.13", "O bonded to 2 Si, 1.9 Å deep: 538.04", "O bonded to 2 Si, 2.9 Å deep: 537.98"], "structure": {"about": "In Å, with z along the outward normal. The atoms with lines are numbered, and the rest of the species and the slab's nearest atoms follow.", "cell_ang": [[12.857, 0.0, 0.0], [-2.052, 12.692, 0.0], [0.0, 0.0, 24.0]], "atoms": ["Hf1 0.00 0.00 0.00", "I2 2.62 -0.46 -0.35", "O3 -0.23 -0.52 -2.21", "I -0.81 2.49 -0.74", "I 0.01 0.44 2.66", "I -1.76 -2.15 0.19", "H -0.25 -1.49 -2.34", "Si -0.06 0.30 -3.67", "O 0.11 -0.87 -4.76", "O 1.20 1.28 -3.56", "O -1.41 1.11 -3.98", "H -3.49 -1.18 -1.80", "H -3.57 2.35 -1.68", "H -0.51 -3.88 -1.85", "O -0.16 -3.56 -2.69", "O 2.29 -2.06 -3.96", "Si 1.16 -2.06 -5.11", "O -3.79 -0.65 -2.54"]}, "run_times": ["the ground state of a slab in VASP, in PBEsol and then r²SCAN and then HSE06, with its answer to a field (117 atoms): 1,504 s on 16 vCPUs (AMD EPYC).", "a core hole of a slab in VASP, in PBEsol and then r²SCAN and then HSE06, 3 runs (117 atoms): 953 to 1,122 s each on 16 vCPUs (AMD EPYC, Intel Xeon)."]}